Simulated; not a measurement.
{"material": "amorphous SiO₂/largely crystalline HfO₂ with an oxide layer of 75% Sr and 25% Te", "family": "dipole layers between amorphous silica and largely crystalline hafnia", "design": {"dopant": "Te", "codopant": "Sr", "share": 75}, "added_cations_1e14_per_cm2": {"Sr": 5.44, "Te": 1.81}, "method": "Learned potentials made this structure. NEP89 quenched the two films, and PET-MAD relaxed them, and then, with every mass set to 25 u, melted the middle of the stack at 5000 K, held it at 3200 K for 4.5 ps, cooled it to 1400 K in 9 ps and then to 100 K, and relaxed it. r²SCAN at 500 eV (PAW, Γ point, dipole correction) then relaxed it for up to 12 steps, towards 0.12 eV/Å. Atoms tagged 0 stayed where the potentials put them, and those tagged 2 moved as one body. The undoped stacks' and crystalline oxides' values were calculated beforehand in the DFT code, with the same PAW files. A threshold shift is the vacuum step of a blank, which is the same stack with a layer of HfO₂, less this stack's.", "check_against_measurements": "This method missed its check: for six elements, differences between mean shifts were 0.32 V off, where 0.25 was allowed and predicting no change gives 0.44. That supports a large change's direction, and not its size. The other quantities are unchecked. Measured with Sr alone, in other stacks: the most negative of five caps of unknown dose (Kirsch et al., Applied Physics Letters, 2008), whose shifts were 0.25 to 0.6 V in size (Sivasubramani et al., VLSI Symposium 2007). No measured shift was compared for Te.", "limits": "There is no silicon channel, gate metal or fixed charge, and the layer was put at the interface by hand. The potentials have no explicit long-range electrostatics. PET-MAD's energies favour large dipoles more than r²SCAN's do, so it probably exaggerates differences between layers. The slab's free faces can set its gap. The melt's height is fixed by an assumed volume for each oxide, which the added thickness mostly repeats.", "note": "This is one small glass. Its step scatters from glass to glass by 0.6 to 1.2 V, depending on the layer, so only the mean of many is a prediction. A state's shares are as the DFT code divides it among the atoms, and another division would give other shares.", "zero_of_the_shifts": "The blank only adds HfO₂ to HfO₂, which should shift nothing, yet its vacuum step lies 0.26 ± 0.05 V from that of the stack with no layer, for an unknown cause. So the zero of these shifts is unsure by about that much, and those from the blank were mostly more negative than the measured ones.", "threshold_shift_of_all_cells_V": {"mean": -1.175, "standard_error": 0.09, "cells": 128, "mean_from_the_stack_with_no_layer": -0.911}, "r2SCAN": {"vacuum_step_hafnia_less_silica_eV": -0.449, "slab_gap_eV": 3.518, "highest_filled_state_shares": {"O": 0.94, "Si": 0.0, "Hf": 0.03, "Sr": 0.02, "Te": 0.01}, "lowest_empty_state_shares": {"O": 0.38, "Si": 0.0, "Hf": 0.62, "Sr": 0.0, "Te": 0.0}, "threshold_shift_V": -1.226, "largest_force_left_eV_per_angstrom": 0.053, "dopants": {"Sr": {"effective_coordination_number": 5.6, "oxygen_bond_angstrom": 2.54, "share_of_its_oxygens_on_Si": 0.32, "share_of_its_oxygens_on_Hf": 0.71}, "Te": {"effective_coordination_number": 3.33, "oxygen_bond_angstrom": 1.896, "share_of_its_oxygens_on_Si": 0.0, "share_of_its_oxygens_on_Hf": 0.86}}, "Si_O_Si_bridges": 45, "oxygens_on_one_Si": 6, "O_O_bonds": 0}, "structure_from_the_learned_potentials": {"cell_angstrom": [10.5, 10.5, 29.0], "elements": "O O O Si O O O Si Si Si O O O O Si O O O O O O O O O O Si Si O O O Si Si O Si O O Si O O O Si Si Si O Si O O Si O O O O O O O O Si O Si O O Si Si O Si O Si Si O Si O O O Hf O O Hf O O Hf O O O Hf O O Hf Hf Hf O O Hf Hf O O O Hf Hf O O O O O O O Hf O Hf Hf Hf O O O O O O O Hf O O Hf O O Hf O Hf O O O Hf Hf O Hf O O O O O O O O Hf Hf O O O O O O Sr O O Te Sr Te Sr Sr O O Sr O Sr", "tags": "100111011010110110000010100110101110001000001010011100100010110000110111221221111112122221112211212222122111121212221111221121111111212112222121111111111111111111", "positions_angstrom": [[9.246, 9.322, 11.879], [8.244, 7.063, 5.012], [1.873, 1.411, 6.831], [2.161, 3.237, 10.924], [1.052, 7.67, 11.99], [2.297, 6.366, 10.078], [1.326, 9.439, 7.1], [7.593, 5.769, 10.948], [10.163, 2.904, 9.396], [7.905, 9.722, 8.307], [9.435, 2.346, 10.757], [9.821, 8.393, 6.29], [7.91, 7.287, 11.293], [9.6, 3.133, 13.389], [4.308, 3.884, 6.22], [0.536, 9.459, 13.988], [5.69, 3.14, 10.136], [9.495, 9.501, 8.637], [7.973, 9.884, 5.096], [5.726, 4.216, 5.497], [7.394, 2.097, 5.364], [3.8, 10.243, 7.325], [6.226, 5.239, 11.656], [7.485, 3.846, 7.413], [7.405, 5.707, 9.337], [7.238, 3.66, 5.8], [0.405, 1.994, 6.58], [1.199, 3.198, 9.637], [4.822, 3.476, 12.914], [1.698, 5.361, 7.567], [4.709, 9.044, 12.268], [2.68, 9.256, 7.948], [3.435, 4.037, 10.315], [2.632, 0.114, 10.879], [2.596, 1.69, 11.096], [7.784, 0.582, 7.426], [1.443, 4.853, 6.036], [3.001, 4.612, 5.526], [1.561, 3.718, 12.282], [8.394, 4.509, 5.022], [8.338, 4.94, 8.271], [3.43, 1.327, 7.22], [1.965, 6.646, 8.506], [0.536, 7.417, 8.563], [7.774, 8.898, 11.274], [4.382, 4.26, 7.824], [9.483, 4.322, 9.162], [0.031, 8.687, 7.692], [7.431, 8.528, 7.268], [2.484, 9.814, 9.476], [4.095, 10.359, 11.552], [6.396, 9.108, 12.185], [0.649, 3.451, 5.943], [0.347, 5.81, 5.233], [7.329, 9.571, 9.831], [4.195, 2.248, 6.133], [9.213, 5.822, 5.548], [9.158, 5.789, 7.175], [5.892, 3.617, 11.705], [9.852, 1.128, 5.7], [4.416, 6.212, 19.701], [8.801, 3.218, 12.032], [8.248, 0.815, 5.872], [3.086, 7.684, 7.887], [8.273, 8.459, 5.853], [10.147, 2.132, 7.976], [2.536, 7.012, 11.554], [4.366, 3.349, 9.189], [3.798, 1.894, 8.692], [0.323, 9.109, 12.457], [3.913, 7.879, 11.426], [2.831, 6.056, 12.835], [9.143, 0.964, 21.713], [5.219, 9.8, 22.413], [9.45, 0.984, 15.432], [3.946, 2.658, 23.611], [5.418, 6.121, 22.101], [2.301, 9.907, 19.637], [9.492, 7.783, 21.238], [4.846, 5.914, 17.751], [9.12, 5.779, 19.314], [8.593, 8.434, 15.112], [10.012, 10.053, 19.722], [2.839, 7.683, 23.357], [7.37, 2.169, 16.685], [1.051, 4.334, 21.918], [5.312, 2.588, 22.071], [7.773, 0.921, 23.249], [0.381, 6.33, 21.901], [6.356, 4.629, 18.356], [4.828, 2.516, 19.946], [2.831, 2.668, 16.463], [2.599, 4.337, 23.22], [3.4, 9.638, 23.806], [8.939, 3.867, 21.446], [7.22, 6.564, 21.001], [10.48, 2.532, 22.178], [8.079, 0.561, 19.569], [6.018, 8.069, 22.902], [6.867, 5.908, 23.598], [3.805, 4.241, 21.575], [6.333, 4.306, 21.694], [4.276, 7.934, 17.749], [8.733, 9.442, 23.211], [1.144, 8.278, 22.448], [3.122, 7.848, 19.622], [9.764, 7.762, 17.686], [9.428, 9.562, 16.375], [7.705, 4.638, 19.952], [7.994, 7.542, 22.772], [2.92, 1.154, 15.178], [9.142, 2.591, 23.73], [0.877, 2.436, 17.096], [1.468, 2.667, 23.783], [1.569, 6.092, 23.662], [1.123, 0.675, 22.242], [4.797, 9.292, 19.975], [8.424, 7.764, 19.307], [7.604, 2.623, 19.503], [1.982, 7.463, 17.863], [10.23, 9.771, 21.649], [3.872, 7.711, 21.699], [0.758, 2.189, 20.198], [5.974, 2.642, 18.084], [6.156, 10.478, 23.988], [5.938, 9.124, 18.057], [7.518, 9.29, 20.402], [4.857, 2.63, 16.438], [0.797, 10.015, 17.032], [4.01, 0.635, 19.685], [3.857, 4.87, 14.068], [2.387, 4.0, 14.94], [7.905, 4.234, 23.096], [8.049, 9.612, 17.949], [6.436, 0.859, 21.684], [1.641, 6.562, 20.339], [9.422, 1.327, 18.127], [6.666, 2.673, 23.579], [9.297, 5.967, 23.108], [3.822, 0.861, 21.735], [4.024, 5.949, 23.62], [0.957, 0.8, 18.632], [2.698, 1.057, 23.381], [4.888, 5.869, 15.431], [7.223, 2.795, 12.177], [5.69, 9.651, 16.222], [1.269, 10.214, 11.683], [5.98, 0.626, 18.703], [2.946, 1.504, 18.239], [5.389, 1.017, 14.771], [3.421, 4.541, 17.593], [4.42, 8.99, 13.822], [9.29, 2.466, 16.584], [6.404, 7.828, 14.808], [0.556, 6.382, 17.374], [0.366, 5.344, 13.546], [0.972, 1.526, 13.705], [0.81, 6.673, 15.558], [8.773, 4.854, 11.627], [2.59, 9.052, 15.713], [6.8, 7.277, 18.189], [2.376, 4.116, 19.718]]}, "structure_after_r2SCAN": {"cell_angstrom": [10.5, 10.5, 29.0], "elements": "O O O Si O O O Si Si Si O O O O Si O O O O O O O O O O Si Si O O O Si Si O Si O O Si O O O Si Si Si O Si O O Si O O O O O O O O Si O Si O O Si Si O Si O Si Si O Si O O O Hf O O Hf O O Hf O O O Hf O O Hf Hf Hf O O Hf Hf O O O Hf Hf O O O O O O O Hf O Hf Hf Hf O O O O O O O Hf O O Hf O O Hf O Hf O O O Hf Hf O Hf O O O O O O O O Hf Hf O O O O O O Sr O O Te Sr Te Sr Sr O O Sr O Sr", "tags": "100111011010110110000010100110101110001000001010011100100010110000110111221221111112122221112211212222122111121212221111221121111111212112222121111111111111111111", "positions_angstrom": [[9.165, 9.249, 11.716], [8.244, 7.063, 5.012], [1.873, 1.411, 6.831], [2.183, 3.246, 10.867], [0.964, 7.58, 11.836], [2.278, 6.252, 10.035], [1.326, 9.439, 7.1], [7.479, 5.711, 10.925], [10.187, 2.931, 9.375], [7.905, 9.722, 8.307], [9.466, 2.322, 10.709], [9.821, 8.393, 6.29], [7.726, 7.234, 11.286], [9.584, 3.094, 13.297], [4.308, 3.884, 6.22], [0.244, 9.204, 13.912], [5.771, 3.06, 10.033], [9.495, 9.501, 8.637], [7.973, 9.884, 5.096], [5.726, 4.216, 5.497], [7.394, 2.097, 5.364], [3.8, 10.243, 7.325], [6.136, 5.112, 11.62], [7.485, 3.846, 7.413], [7.358, 5.686, 9.305], [7.238, 3.66, 5.8], [0.405, 1.994, 6.58], [1.2, 3.345, 9.602], [4.729, 3.215, 12.748], [1.698, 5.361, 7.567], [4.602, 9.013, 12.119], [2.68, 9.256, 7.948], [3.519, 3.967, 10.31], [2.515, 0.085, 10.874], [2.34, 1.652, 11.025], [7.784, 0.582, 7.426], [1.443, 4.853, 6.036], [3.001, 4.612, 5.526], [1.74, 3.838, 12.243], [8.394, 4.509, 5.022], [8.338, 4.94, 8.271], [3.43, 1.327, 7.22], [1.965, 6.646, 8.506], [0.536, 7.417, 8.563], [7.656, 8.845, 11.227], [4.382, 4.26, 7.824], [9.475, 4.333, 9.164], [0.031, 8.687, 7.692], [7.431, 8.528, 7.268], [2.399, 9.816, 9.455], [3.994, 10.4, 11.525], [6.27, 9.138, 12.068], [0.649, 3.451, 5.943], [0.347, 5.81, 5.233], [7.264, 9.539, 9.779], [4.195, 2.248, 6.133], [9.213, 5.822, 5.548], [9.158, 5.789, 7.175], [5.862, 3.474, 11.636], [9.852, 1.128, 5.7], [4.207, 5.78, 19.404], [8.756, 3.159, 11.961], [8.248, 0.815, 5.872], [3.086, 7.684, 7.887], [8.273, 8.459, 5.853], [10.147, 2.132, 7.976], [2.497, 6.984, 11.472], [4.424, 3.319, 9.157], [3.798, 1.894, 8.692], [0.188, 8.967, 12.346], [3.806, 7.919, 11.186], [2.841, 6.113, 12.77], [8.791, 0.479, 21.319], [4.868, 9.315, 22.02], [9.091, 0.609, 15.01], [3.594, 2.173, 23.218], [5.067, 5.636, 21.708], [2.026, 9.473, 19.217], [9.136, 7.338, 20.82], [4.579, 5.458, 17.424], [8.886, 5.35, 18.914], [8.326, 7.958, 14.542], [9.695, 9.541, 19.311], [2.487, 7.198, 22.964], [7.037, 1.705, 16.302], [0.699, 3.849, 21.525], [4.961, 2.103, 21.677], [7.421, 0.436, 22.856], [0.03, 5.845, 21.507], [6.084, 4.195, 18.027], [4.51, 2.068, 19.56], [2.567, 2.358, 16.209], [2.247, 3.852, 22.827], [3.048, 9.153, 23.413], [8.619, 3.416, 21.063], [6.916, 6.064, 20.634], [10.129, 2.047, 21.784], [7.798, 0.123, 19.103], [5.666, 7.584, 22.509], [6.516, 5.423, 23.205], [3.453, 3.756, 21.182], [5.982, 3.821, 21.3], [4.013, 7.448, 17.459], [8.381, 8.957, 22.818], [0.793, 7.794, 22.055], [2.853, 7.38, 19.304], [9.495, 7.277, 17.102], [9.252, 9.101, 15.764], [7.438, 4.247, 19.587], [7.642, 7.058, 22.379], [2.755, 0.856, 14.911], [8.79, 2.106, 23.337], [0.547, 1.99, 16.581], [1.116, 2.182, 23.39], [1.218, 5.607, 23.268], [0.771, 0.19, 21.849], [4.496, 8.854, 19.671], [8.258, 7.345, 18.784], [7.342, 2.188, 19.12], [1.623, 7.193, 17.647], [9.878, 9.286, 21.256], [3.521, 7.226, 21.306], [0.376, 1.716, 19.804], [5.712, 2.217, 17.786], [5.805, 9.993, 23.595], [5.695, 8.648, 17.83], [7.143, 8.798, 19.76], [4.576, 2.382, 16.172], [0.518, 9.615, 16.646], [3.707, 0.195, 19.302], [3.537, 4.535, 13.79], [2.095, 3.716, 14.754], [7.553, 3.749, 22.703], [7.823, 9.199, 17.393], [6.084, 0.374, 21.291], [1.36, 6.061, 20.002], [9.135, 0.92, 17.733], [6.315, 2.188, 23.186], [8.946, 5.482, 22.715], [3.471, 0.376, 21.342], [3.672, 5.464, 23.226], [0.648, 0.343, 18.242], [2.346, 0.572, 22.988], [4.597, 5.451, 15.188], [7.208, 2.684, 12.109], [5.281, 9.263, 16.04], [1.209, 10.102, 11.724], [5.701, 0.196, 18.357], [2.585, 1.153, 17.931], [5.226, 0.697, 14.605], [3.018, 4.24, 17.316], [4.259, 8.796, 13.635], [8.948, 2.05, 16.219], [6.085, 7.42, 14.659], [0.419, 6.017, 16.943], [0.18, 5.343, 13.3], [0.763, 1.329, 13.68], [0.838, 6.528, 15.217], [8.68, 4.798, 11.572], [2.525, 8.757, 15.555], [6.6, 6.821, 17.721], [1.981, 3.639, 19.38]]}, "run_times": ["melt and quench of 2 cells with the learned potential PET-MAD, 64 runs (162 atoms): 2,706 to 5,179 s each on 4 vCPUs (AMD EPYC, Intel Xeon).", "r²SCAN relaxation, 128 runs (162 atoms): 121 to 1,333 s each on 16 vCPUs (AMD EPYC, Intel Xeon).", "HSE06 single point, 4 runs (162 atoms): 609 to 1,243 s each on 16 vCPUs (AMD EPYC, Intel Xeon)."]}